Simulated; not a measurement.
{"material": "Nb₂Se on CdS(0001)", "family": "metallic compounds on III–V and II–VI semiconductors", "design": {"semiconductor": "CdS", "face": "(0001)", "contact": "Nb2Se"}, "name": "Nb₂Se on CdS(0001)", "semiconductor": "CdS", "semiconductor_face": "(0001)", "contact": "Nb2Se", "contact_structure": "relaxed from COD 2106860", "contact_space_group": "C2/m", "spin": "none, so any magnetic order is left out", "terminating_element": null, "segregated_element": null, "method": "Periodic cells of alternating semiconductor and contact, each with two interfaces and its own orientation of the contact, which takes the strain. The learned potential PET-MAD chose each cell's endings and arrangement. Our DFT code then relaxed all but the semiconductor's middle in r²SCAN (PAW, 480 eV). A barrier joins r²SCAN's Fermi level to the bulk's HSE06 band edges through the electrostatic potential in that middle, with spin–orbit coupling in the valence edge. It is the named face's, and the interface energy is the mean of that face's and the opposite one's. The interface energy is against the bulk semiconductor and the strained contact, whose strain energy is the learned potential's, at the chemical potentials given, which are in the middle of any range that is left free, and against the pure element for any added atoms. That with no reservoir has each cell at the potentials that favour it least, of those that the two crystals allow. A relaxation has settled once its forces are under 0.12 eV/Å and the next step promises under 0.03 eV, or once they are under 0.35 eV/Å and two steps have gained under 0.03 eV.", "check_against_measurements": {"summary": "This method failed its comparison with measurements on such contacts. Against 47 published barriers of cleanly laid contacts on III–V crystals, nearly all pure metals and two on an antimony-covered face, it was 0.30 eV off (root mean square), and 0.19 eV too low on average. The difference between two contacts on one crystal was 0.22 eV off, which is worse than the 0.17 eV of predicting none, though the difference between two semiconductors under one metal did beat that. These compounds, the ordered alloys and interface energies are unchecked. So these values are this method's, and aren't known to be a real contact's.", "properties": {}}, "notes": ["on this polar face the barrier is rough, as the potential's slope in the semiconductor's middle is followed in a straight line to the face", "every interface is clean and at 0 K; the search lets the outer 3 to 4 Å of each crystal mix, which for a reactive metal can take up most or all of the contact, as that may be only 11 Å thick", "the search is short and can miss the lowest arrangement, and the barriers have no image lowering or band bending", "the k-mesh is shifted to leave out the zone's centre, so states at a band's very edge aren't sampled; a negative barrier means that the Fermi level lies in the band, and its size is rough", "VASP supplied the band edges' small steps from the k-mesh to the true extrema, and the spin–orbit shift", "the search could add or remove outer atoms, so the element that meets the contact needn't be the one that usually ends this face", "the comparison with measurements above has no II–VI crystal; in a separate one, electron barriers on ZnS, ZnTe and CdTe were nearly 0.4 eV too low"], "caution": "Some of these results are doubtful; see the notes after them.", "electron_barrier_eV": -0.21, "hole_barrier_eV": 2.38, "hse06_band_gap_eV": 2.16, "interface_energy_J_per_m2": -0.22, "interface_energy_with_no_reservoir_J_per_m2": 0.69, "values_are": "means over the cells", "cells_without_a_result": 0, "barrier_standard_error_eV": 0.14, "barrier_standard_error_is": "from the 0.14 eV by which such a contact's cells usually scatter", "chemical_potentials_against_the_elements_eV": {"Cd": -0.81, "S": -0.81, "Nb": -0.47, "Se": -0.93}, "cells": [{"contact_face": "(001)", "contact_strains_percent": [5.1, 3.9], "area_angstrom2": 105.4, "formula": "Cd48Nb52S57Se31", "electron_barrier_eV": -0.21, "hole_barrier_eV": 2.38, "interface_energy_J_per_m2": -0.22, "rough_electron_barrier_at_the_opposite_face_eV": 0.94, "k_mesh": [4, 2, 1], "largest_force_eV_per_angstrom": 0.022, "relaxation_settled": true, "thickest_mixed_layer_angstrom": 0.0, "contact_atoms": 83, "contact_atoms_over_3.6_angstrom_from_the_semiconductors": 58, "structure_from_the_learned_potential": {"lattice_angstrom": [[0.0, 7.223, 0.0], [-14.596, -3.612, 0.0], [1.867, 1.725, 41.935]], "species": ["Se", "Se", "Nb", "Nb", "Se", "Se", "Nb", "Nb", "Nb", "Se", "Se", "Se", "Se", "Se", "Se", "Nb", "Nb", "Se", "Nb", "S", "S", "S", "S", "S", "S", "S", "Cd", "Cd", "Cd", "Cd", "Cd", "Cd", "S", "S", "S", "S", "S", "S", "S", "Cd", "Cd", "Cd", "Cd", "Cd", "Cd", "Cd", "S", "S", "S", "S", "S", "S", "S", "Cd", "Cd", "Cd", "Cd", "Cd", "Cd", "Cd", "S", "S", "S", "S", "S", "S", "S", "Cd", "Cd", "Cd", "Cd", "Cd", "Cd", "Cd", "S", "S", "S", "S", "S", "S", "S", "Cd", "Cd", "Cd", "Cd", "Cd", "Cd", "Cd", "S", "S", "S", "S", "S", "S", "S", "Cd", "Cd", "Cd", "Cd", "Cd", "Cd", "Cd", "S", "S", "S", "S", "S", "S", "S", "Cd", "Cd", "Cd", "Cd", "Cd", "Cd", "Cd", "S", "S", "S", "S", "S", "S", "S", "S", "Nb", "Nb", "Nb", "Nb", "Nb", "Nb", "Nb", "Nb", "Nb", "Nb", "Nb", "Nb", "Se", "Se", "Se", "Se", "Nb", "Nb", "Nb", "Nb", "Se", "Se", "Se", "Se", "Nb", "Nb", "Nb", "Nb", "Se", "Se", "Se", "Se", "Se", "Se", "Se", "Se", "Nb", "Nb", "Nb", "Nb", "Nb", "Nb", "Nb", "Nb", "Nb", "Nb", "Nb", "Nb", "Nb", "Nb", "Nb", "Nb", "Nb", "Nb", "Nb", "Nb", "Nb", "Nb", "Nb", "Nb", "Se", "Se", "Se", "Se"], "cartesian_positions_angstrom": [[-11.778, -1.241, -17.879], [-11.793, 2.372, -17.874], [-6.405, 2.328, -17.929], [-6.455, -1.139, -17.925], [-4.468, 4.212, -17.846], [-4.37, 0.557, -17.836], [-13.763, -3.055, -17.342], [-13.773, 0.567, -17.331], [-5.577, 0.374, -15.586], [-0.998, 4.146, -15.449], [-0.969, 0.567, -15.441], [-7.382, -1.287, -15.45], [-6.552, 2.607, -15.286], [-12.318, 0.536, -15.133], [-12.325, -3.04, -15.124], [-14.033, -1.252, -14.473], [-14.041, 2.334, -14.338], [-3.811, -0.77, -14.317], [-5.612, 4.877, -13.776], [-4.251, 3.19, -12.747], [-1.217, 5.9, -12.65], [-10.492, -1.245, -12.432], [-12.478, 2.381, -12.283], [-8.318, 2.296, -12.322], [-14.573, -1.228, -12.182], [-6.552, -1.411, -11.999], [-10.268, 3.661, -11.563], [-2.156, 3.875, -11.467], [-12.324, 0.011, -11.36], [-8.714, 0.069, -11.331], [-6.356, 3.2, -11.149], [-14.365, 3.614, -11.098], [-4.18, 0.005, -9.127], [-2.127, 3.652, -8.966], [-10.43, 3.597, -8.958], [-12.511, 0.007, -8.85], [-8.346, -0.029, -8.82], [-6.22, 3.585, -8.725], [-0.026, 0.028, -8.676], [-6.14, -1.131, -8.09], [-8.379, 2.392, -8.05], [-2.266, 6.07, -8.056], [-4.129, 2.251, -8.061], [-0.052, 2.504, -8.051], [-10.423, -1.255, -8.046], [-12.465, 2.423, -8.037], [-14.596, -1.204, -5.5], [-10.426, -1.204, -5.5], [-12.511, 2.408, -5.5], [-6.256, -1.204, -5.5], [-8.341, 2.408, -5.5], [-2.085, 6.019, -5.5], [-4.17, 2.408, -5.5], [-12.511, 0.0, -4.666], [-8.341, 0.0, -4.666], [-10.426, 3.612, -4.666], [-4.17, 0.0, -4.666], [-6.256, 3.612, -4.666], [0.0, 0.0, -4.666], [-2.085, 3.612, -4.666], [-12.511, 0.0, -2.112], [-8.341, 0.0, -2.112], [-10.426, 3.612, -2.112], [-4.17, 0.0, -2.112], [-6.256, 3.612, -2.112], [0.0, 0.0, -2.112], [-2.085, 3.612, -2.112], [-14.596, -1.204, -1.277], [-10.426, -1.204, -1.277], [-12.511, 2.408, -1.277], [-6.256, -1.204, -1.277], [-8.341, 2.408, -1.277], [-2.085, 6.019, -1.277], [-4.17, 2.408, -1.277], [-14.596, -1.204, 1.277], [-10.426, -1.204, 1.277], [-12.511, 2.408, 1.277], [-6.256, -1.204, 1.277], [-8.341, 2.408, 1.277], [-2.085, 6.019, 1.277], [-4.17, 2.408, 1.277], [-12.511, 0.0, 2.112], [-8.341, 0.0, 2.112], [-10.426, 3.612, 2.112], [-4.17, 0.0, 2.112], [-6.256, 3.612, 2.112], [0.0, 0.0, 2.112], [-2.085, 3.612, 2.112], [-12.511, 0.0, 4.666], [-8.341, 0.0, 4.666], [-10.426, 3.612, 4.666], [-4.17, 0.0, 4.666], [-6.256, 3.612, 4.666], [0.0, 0.0, 4.666], [-2.085, 3.612, 4.666], [-14.596, -1.204, 5.5], [-10.426, -1.204, 5.5], [-12.511, 2.408, 5.5], [-6.256, -1.204, 5.5], [-8.341, 2.408, 5.5], [-2.085, 6.019, 5.5], [-4.17, 2.408, 5.5], [-4.143, 2.372, 8.026], [-0.046, 2.371, 8.027], [-12.365, 2.45, 8.049], [-6.397, -1.172, 8.053], [-10.432, -1.188, 8.135], [-8.33, 2.445, 8.144], [-2.086, 5.942, 8.146], [-12.554, 0.012, 8.681], [-4.23, -0.061, 8.74], [-14.54, 3.548, 8.734], [-6.208, 3.631, 8.759], [-2.099, 3.501, 8.981], [-10.354, 3.685, 9.056], [-8.41, 0.081, 9.008], [-13.436, 0.49, 11.064], [-13.512, -3.109, 11.106], [-5.222, 0.504, 11.128], [-5.262, 4.098, 11.135], [-2.058, 2.405, 11.582], [-9.31, 0.455, 11.626], [-9.362, 4.079, 11.692], [-2.135, 5.906, 11.749], [-14.336, -1.243, 12.64], [-14.322, 2.229, 12.651], [-4.389, 2.3, 12.718], [-4.5, 5.928, 12.785], [-11.71, 4.095, 12.77], [-6.962, 0.557, 12.797], [-11.679, 0.474, 12.79], [-6.964, 4.019, 12.823], [-2.026, 0.571, 13.404], [-9.316, 2.238, 13.409], [-9.28, -1.29, 13.422], [-1.979, 4.062, 13.453], [-14.304, -3.112, 14.554], [-6.963, -1.307, 14.641], [-14.279, 0.476, 14.654], [-7.121, 2.28, 14.796], [-12.267, 2.302, 14.772], [-12.25, -1.344, 14.794], [-5.011, 0.605, 14.94], [-5.02, 3.992, 14.941], [-3.055, 5.926, 15.116], [-10.252, 4.093, 15.146], [-2.95, 2.305, 15.158], [-10.27, 0.47, 15.171], [-11.072, 0.478, 17.667], [-3.784, 2.296, 17.621], [-11.067, 4.099, 17.652], [-3.786, 5.915, 17.645], [-5.782, 4.099, 17.551], [-13.062, 2.296, 17.532], [-5.783, 0.498, 17.556], [-13.067, -1.326, 17.538], [-1.776, 4.102, 18.021], [-9.072, 2.29, 18.031], [-1.776, 0.494, 18.026], [-9.065, -1.321, 18.03], [-13.921, 0.485, 19.477], [-6.612, 2.295, 19.45], [-13.924, -3.127, 19.479], [-6.61, -1.312, 19.446], [-4.096, 4.108, 19.746], [-11.391, 2.295, 19.754], [-4.096, 0.494, 19.754], [-11.389, -1.324, 19.754], [-9.046, 0.487, 19.968], [-1.742, 2.302, 19.975], [-9.047, 4.098, 19.965], [-1.748, 5.906, 19.963], [-6.636, 4.116, 21.667], [-13.849, 2.296, 21.696], [-6.639, 0.497, 21.682], [-13.854, -1.317, 21.694], [-11.534, 0.483, 21.939], [-4.261, 2.316, 21.887], [-11.536, 4.103, 21.936], [-4.241, 5.896, 21.887], [-1.728, 4.145, 22.199], [-9.089, 2.296, 22.177], [-1.722, 0.464, 22.194], [-9.084, -1.315, 22.177], [-13.742, 0.486, 23.626], [-6.621, 2.326, 23.616], [-13.74, -3.128, 23.634], [-6.547, -1.324, 23.629]]}, "structure_relaxed_in_r2scan": {"lattice_angstrom": [[0.0, 7.223, 0.0], [-14.596, -3.612, 0.0], [1.944, 1.678, 41.942]], "species": ["Se", "Se", "Nb", "Nb", "Se", "Se", "Nb", "Nb", "Nb", "Se", "Se", "Se", "Se", "Se", "Se", "Nb", "Nb", "Se", "Nb", "S", "S", "S", "S", "S", "S", "S", "Cd", "Cd", "Cd", "Cd", "Cd", "Cd", "S", "S", "S", "S", "S", "S", "S", "Cd", "Cd", "Cd", "Cd", "Cd", "Cd", "Cd", "S", "S", "S", "S", "S", "S", "S", "Cd", "Cd", "Cd", "Cd", "Cd", "Cd", "Cd", "S", "S", "S", "S", "S", "S", "S", "Cd", "Cd", "Cd", "Cd", "Cd", "Cd", "Cd", "S", "S", "S", "S", "S", "S", "S", "Cd", "Cd", "Cd", "Cd", "Cd", "Cd", "Cd", "S", "S", "S", "S", "S", "S", "S", "Cd", "Cd", "Cd", "Cd", "Cd", "Cd", "Cd", "S", "S", "S", "S", "S", "S", "S", "Cd", "Cd", "Cd", "Cd", "Cd", "Cd", "Cd", "S", "S", "S", "S", "S", "S", "S", "S", "Nb", "Nb", "Nb", "Nb", "Nb", "Nb", "Nb", "Nb", "Nb", "Nb", "Nb", "Nb", "Se", "Se", "Se", "Se", "Nb", "Nb", "Nb", "Nb", "Se", "Se", "Se", "Se", "Nb", "Nb", "Nb", "Nb", "Se", "Se", "Se", "Se", "Se", "Se", "Se", "Se", "Nb", "Nb", "Nb", "Nb", "Nb", "Nb", "Nb", "Nb", "Nb", "Nb", "Nb", "Nb", "Nb", "Nb", "Nb", "Nb", "Nb", "Nb", "Nb", "Nb", "Nb", "Nb", "Nb", "Nb", "Se", "Se", "Se", "Se"], "cartesian_positions_angstrom": [[-11.781, -1.204, -17.916], [-11.827, 2.404, -17.91], [-6.393, 2.364, -17.886], [-6.441, -1.085, -17.9], [-4.428, 4.251, -17.857], [-4.337, 0.6, -17.861], [-13.746, -2.978, -17.29], [-13.768, 0.56, -17.274], [-5.514, 0.459, -15.604], [-1.001, 4.17, -15.414], [-0.967, 0.575, -15.413], [-7.311, -1.225, -15.419], [-6.556, 2.677, -15.276], [-12.255, 0.593, -15.133], [-12.258, -3.051, -15.114], [-13.964, -1.224, -14.565], [-14.018, 2.354, -14.356], [-3.833, -0.716, -14.216], [-5.595, 4.892, -13.745], [-4.268, 3.137, -12.753], [-1.198, 5.898, -12.663], [-10.523, -1.248, -12.424], [-12.477, 2.403, -12.269], [-8.322, 2.278, -12.33], [-14.585, -1.226, -12.248], [-6.555, -1.444, -11.942], [-10.262, 3.653, -11.573], [-2.142, 3.844, -11.529], [-12.393, 0.008, -11.38], [-8.717, 0.047, -11.352], [-6.348, 3.172, -11.149], [-14.379, 3.65, -11.116], [-4.17, -0.007, -9.114], [-2.125, 3.64, -8.995], [-10.428, 3.588, -8.955], [-12.518, -0.003, -8.85], [-8.351, -0.04, -8.826], [-6.215, 3.563, -8.718], [-0.025, 0.021, -8.676], [-6.146, -1.146, -8.102], [-8.378, 2.38, -8.054], [-2.248, 6.045, -8.068], [-4.113, 2.247, -8.065], [-0.058, 2.496, -8.054], [-10.43, -1.264, -8.053], [-12.467, 2.412, -8.044], [-14.596, -1.204, -5.5], [-10.426, -1.204, -5.5], [-12.511, 2.408, -5.5], [-6.256, -1.204, -5.5], [-8.341, 2.408, -5.5], [-2.085, 6.019, -5.5], [-4.17, 2.408, -5.5], [-12.511, 0.0, -4.666], [-8.341, 0.0, -4.666], [-10.426, 3.612, -4.666], [-4.17, 0.0, -4.666], [-6.256, 3.612, -4.666], [0.0, 0.0, -4.666], [-2.085, 3.612, -4.666], [-12.511, 0.0, -2.112], [-8.341, 0.0, -2.112], [-10.426, 3.612, -2.112], [-4.17, 0.0, -2.112], [-6.256, 3.612, -2.112], [0.0, 0.0, -2.112], [-2.085, 3.612, -2.112], [-14.596, -1.204, -1.277], [-10.426, -1.204, -1.277], [-12.511, 2.408, -1.277], [-6.256, -1.204, -1.277], [-8.341, 2.408, -1.277], [-2.085, 6.019, -1.277], [-4.17, 2.408, -1.277], [-14.596, -1.204, 1.277], [-10.426, -1.204, 1.277], [-12.511, 2.408, 1.277], [-6.256, -1.204, 1.277], [-8.341, 2.408, 1.277], [-2.085, 6.019, 1.277], [-4.17, 2.408, 1.277], [-12.511, 0.0, 2.112], [-8.341, 0.0, 2.112], [-10.426, 3.612, 2.112], [-4.17, 0.0, 2.112], [-6.256, 3.612, 2.112], [0.0, 0.0, 2.112], [-2.085, 3.612, 2.112], [-12.511, 0.0, 4.666], [-8.341, 0.0, 4.666], [-10.426, 3.612, 4.666], [-4.17, 0.0, 4.666], [-6.256, 3.612, 4.666], [0.0, 0.0, 4.666], [-2.085, 3.612, 4.666], [-14.596, -1.204, 5.5], [-10.426, -1.204, 5.5], [-12.511, 2.408, 5.5], [-6.256, -1.204, 5.5], [-8.341, 2.408, 5.5], [-2.085, 6.019, 5.5], [-4.17, 2.408, 5.5], [-4.142, 2.372, 8.018], [-0.089, 2.36, 8.009], [-12.379, 2.435, 8.031], [-6.407, -1.176, 8.044], [-10.446, -1.203, 8.111], [-8.356, 2.44, 8.125], [-2.101, 5.945, 8.13], [-12.579, -0.018, 8.688], [-4.243, -0.059, 8.774], [-14.545, 3.539, 8.766], [-6.226, 3.608, 8.762], [-2.111, 3.521, 9.033], [-10.39, 3.673, 9.092], [-8.433, 0.073, 9.016], [-13.44, 0.487, 11.047], [-13.505, -3.095, 11.088], [-5.303, 0.516, 11.108], [-5.333, 4.097, 11.13], [-2.106, 2.42, 11.573], [-9.368, 0.458, 11.631], [-9.472, 4.07, 11.676], [-2.185, 5.91, 11.708], [-14.337, -1.249, 12.641], [-14.34, 2.234, 12.636], [-4.474, 2.29, 12.716], [-4.579, 5.926, 12.769], [-11.806, 4.079, 12.901], [-6.99, 0.532, 12.873], [-11.794, 0.487, 12.908], [-6.996, 4.043, 12.895], [-1.99, 0.567, 13.34], [-9.28, 2.251, 13.374], [-9.275, -1.308, 13.382], [-1.982, 4.096, 13.406], [-14.258, -3.121, 14.542], [-7.017, -1.311, 14.757], [-14.242, 0.494, 14.62], [-7.156, 2.28, 14.888], [-12.194, 2.296, 14.923], [-12.195, -1.338, 14.908], [-4.99, 0.639, 14.973], [-5.005, 3.969, 14.968], [-3.073, 5.933, 15.122], [-10.222, 4.095, 15.191], [-2.904, 2.303, 15.17], [-10.227, 0.468, 15.204], [-11.092, 0.511, 17.668], [-3.804, 2.29, 17.6], [-11.088, 4.066, 17.67], [-3.784, 5.925, 17.65], [-5.775, 4.092, 17.574], [-13.1, 2.294, 17.576], [-5.792, 0.505, 17.583], [-13.069, -1.324, 17.567], [-1.751, 4.101, 18.022], [-9.064, 2.294, 18.063], [-1.747, 0.502, 18.029], [-9.065, -1.319, 18.058], [-13.902, 0.477, 19.553], [-6.6, 2.304, 19.507], [-13.904, -3.128, 19.556], [-6.578, -1.302, 19.511], [-4.051, 4.106, 19.765], [-11.366, 2.281, 19.779], [-4.06, 0.5, 19.761], [-11.362, -1.318, 19.771], [-8.993, 0.487, 19.987], [-1.701, 2.299, 19.979], [-8.996, 4.106, 19.985], [-1.714, 5.913, 19.966], [-6.559, 4.118, 21.68], [-13.769, 2.293, 21.728], [-6.531, 0.484, 21.711], [-13.772, -1.334, 21.722], [-11.491, 0.468, 21.951], [-4.182, 2.316, 21.894], [-11.486, 4.088, 21.939], [-4.17, 5.88, 21.918], [-1.648, 4.145, 22.184], [-9.041, 2.287, 22.17], [-1.638, 0.44, 22.165], [-9.035, -1.325, 22.173], [-13.691, 0.472, 23.662], [-6.509, 2.332, 23.643], [-13.63, -3.136, 23.686], [-6.482, -1.333, 23.656]]}}], "notes_on_the_results": {"notes": ["in cell 1 the two interfaces together are rich in the semiconductor's anions, as the search could choose among a face's endings and add atoms; a real contact with fewer to draw on could have another barrier", "at electron barriers under 0.18 eV the Fermi level is inside r²SCAN's own conduction band, whose electrons may hold the barrier up", "a negative interface energy may mean that the two crystals gain by reacting, or may come from where a free chemical potential was put in its range. The barrier is that of the arrangements found, and another search could give a different one", "the search could add or remove atoms at the chemical potentials given, as if from a reservoir, and the interface energy includes what that gained; had the two crystals been their only source, with pure elements left over, the same cells would give 0.69 J/m², or less if those elements reacted in turn", "the calculated gap is 0.2 to 0.4 eV narrower than the measured one"]}, "run_times": ["structure search with the learned potential PET-MAD (188 atoms): 834 s on 16 vCPUs (AMD EPYC).", "r²SCAN relaxation in our DFT code (188 atoms): 304 s on 60 vCPUs (AMD EPYC).", "r²SCAN single point in our DFT code (188 atoms): 423 s on 60 vCPUs (AMD EPYC)."]}